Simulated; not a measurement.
{"material": "Sr3Tl5", "space_group": "Cmcm (63)", "method": "Plane-wave PAW DFT in our DFT code, on a perfect, fully ordered crystal, which may really be disordered, or stable only at another pressure or temperature. The main method, r²SCAN, relaxed it at 0 K within its space group, and searched its primitive cell for a lower electronic or magnetic state. Its Fermi surface is in r²SCAN, PBEsol, LAK (the meta-GGA of Lebeda, Aschebrock and Kümmel), HSE06 and r²SCAN with spin–orbit coupling, all from that structure and any moments, with no further search. Spin–orbit coupling is left out unless it's named. The interpolated bands were cut into sheets at a row of energies, for a thermal mean at 295 K, and Chambers's formula was summed over the electrons' semiclassical orbits on them, without magnetic breakdown. Except in any section on phonons, the scattering isn't calculated. Every state is assumed to have either the same mean free path λ or the same relaxation time, whose size then cancels from the weak-field Hall coefficient. In r²SCAN, PBEsol, LAK, HSE06 and r²SCAN with spin–orbit coupling the sheets are the program's coarser ones, since the run with the usual ones failed. The Hall tensors for assumed scattering in r²SCAN, PBEsol, LAK, HSE06 and r²SCAN with spin–orbit coupling, at 295 K, and any bands' parts of them, come instead from further runs, in which our own code summed the weak-field limit of Chambers's formula over the sheets' triangles, with no orbits. Those sheets were cut at the usual accuracy.", "definitions": "The Hall tensor R is that of E = (R B) × J, and is negative for electrons. Its mean is a third of its trace. The Hall density is 1/|eR|, from that mean, and counts the carriers only for a single round pocket. ρλ is the resistivity times an equal path, and its mean is that of the mean conductivity. The Hall mobility is the size of the mean R over the mean resistivity, so in an anisotropic metal it mixes directions. It's left out where the anisotropy is extreme, or puts it above the mobility for every choice of axes. The ballistic conductance is per area of the named plane. x lies along a, y in the plane of a and b, and z at right angles to both.", "tests": "Our tests, as shares of a Hall tensor's largest component (or of 0.5e-10 m³/C, if that is more), for assumed scattering: in the main method, finer meshes and sheets moved about 4,000 metals' tensors at 0 K by a median 0.3%, about one in 100 by over 10%, and the worst by 56%. Our own sum over the triangles stands in for the orbits where the usual sheets failed, where ρλ differs over tenfold between directions, or where the tensors at 0 and 295 K lie very far apart. In PBEsol, VASP with BoltzTraP2 repeated 131 cells of up to 8 atoms within a median 2.5% for equal paths and 5% for equal times, though a tenth were over about 20% off, and the worst 73%. The finer settings moved the mean transverse magnetoresistance at 100 T nm by a median 0.3% of itself and up to 20%, where it's over 0.001%. HSE06's k-mesh is twice as coarse as the others', and neither it nor the phonons' meshes were tested.", "lab_check": "Our Hall coefficients missed their lab check, which was fixed beforehand for equal paths. In 15 nonmagnetic compounds at room temperature, two of them silicides and none an aluminide, the main method's differed from the measured ones by a median 59%, with one sign wrong, and 5 of 14 elements' signs were wrong too. For equal times the compounds' differed by 57%, with no sign wrong. With the phonons' own scattering they differed by 39%, with no sign wrong, in the 14 that gave a value. Most of the measurements are of films or were read off figures, and three doubtful ones were left out. Other studies of three of our worst misses, which we looked for only afterwards, differ from those used by up to tenfold and lie nearer to ours, so these figures may overstate our errors up to twofold.", "series": ["The Sr–Tl system: Hall coefficients", "Crystals in Cmcm with 2+4+4 Tl and 2+4 X in the primitive cell: Hall coefficients"], "doubts": ["Some of these results are doubtful; see the notes after them."], "with_the_phonons'_scattering": "Its phonons weren't calculated, so its stability is unchecked too.", "Hall_coefficient_at_295_K_for_assumed_scattering_1e-10_m3_C": {"r²SCAN": {"equal_mean_free_paths": {"field along a": -2.79, "field along b": -6.44, "field along c": 0.846, "mean": -2.79}, "equal_relaxation_times": {"field along a": -2.63, "field along b": -3.07, "field along c": -0.509, "mean": -2.07}}, "PBEsol": {"equal_mean_free_paths": {"field along a": -2.94, "field along b": -3.56, "field along c": 1.83, "mean": -1.56}, "equal_relaxation_times": {"field along a": -2.31, "field along b": -2.96, "field along c": 0.733, "mean": -1.51}}, "LAK": {"equal_mean_free_paths": {"field along a": -3.07, "field along b": -7.28, "field along c": 0.925, "mean": -3.14}, "equal_relaxation_times": {"field along a": -3.02, "field along b": -3.63, "field along c": -1.01, "mean": -2.56}}, "HSE06": {"equal_mean_free_paths": {"field along a": -3.22, "field along b": -6.44, "field along c": 0.467, "mean": -3.07}, "equal_relaxation_times": {"field along a": -2.94, "field along b": -3.25, "field along c": -1.13, "mean": -2.44}}, "r²SCAN with spin–orbit coupling": {"equal_mean_free_paths": {"field along a": 5.39, "field along b": 1.54, "field along c": 2.48, "mean": 3.14}, "equal_relaxation_times": {"field along a": 2.32, "field along b": -0.039, "field along c": -0.565, "mean": 0.573}}}, "its_mean_for_equal_paths": {"sign": "The methods disagree on its sign.", "range_across_methods_1e-10_m3_C": 6.28, "as_percent_of_their_mean_size": 230.0}, "from_that_mean": {"r²SCAN": {"sign": "as of electrons", "Hall_density_1e22_per_cm3": 2.23, "Hall_density_per_atom": 0.723, "Hall_mobility_for_each_nm_of_path_cm2_V_s": 0.922}, "PBEsol": {"sign": "as of electrons", "Hall_density_1e22_per_cm3": 4.0, "Hall_density_per_atom": 1.29, "Hall_mobility_for_each_nm_of_path_cm2_V_s": 0.539}, "LAK": {"sign": "as of electrons", "Hall_density_1e22_per_cm3": 1.99, "Hall_density_per_atom": 0.643, "Hall_mobility_for_each_nm_of_path_cm2_V_s": 1.03}, "HSE06": {"sign": "as of electrons", "Hall_density_1e22_per_cm3": 2.04, "Hall_density_per_atom": 0.658, "Hall_mobility_for_each_nm_of_path_cm2_V_s": 1.02}, "r²SCAN with spin–orbit coupling": {"sign": "as of holes", "Hall_density_1e22_per_cm3": 1.99, "Hall_density_per_atom": 0.643, "Hall_mobility_for_each_nm_of_path_cm2_V_s": 0.744}}, "by_band_in_r²SCAN_for_equal_paths": {"about": "The bands near the Fermi level, upwards in energy, but for those with next to no part. Two that a screw axis sticks together on a face of the zone count as one.", "bands": [{"percent_of_the_conductivity": 7.5, "part_of_the_mean_Hall_coefficient_1e-10_m3_C": 3.46}, {"percent_of_the_conductivity": 82.7, "part_of_the_mean_Hall_coefficient_1e-10_m3_C": -0.002}, {"percent_of_the_conductivity": 9.8, "part_of_the_mean_Hall_coefficient_1e-10_m3_C": -6.25}]}, "magnetoresistance": {"about": "The rise of the resistivity in a field, in % and to no finer than 0.001, for equal paths. It depends only on the field times the path. A mean is over fields and currents along x, y and z. These values have no lab check.", "transverse_mean": {"r²SCAN": {"100 T nm": 4.5, "1000 T nm": 83.0}, "PBEsol": {"100 T nm": 4.9, "1000 T nm": 89.0}, "LAK": {"100 T nm": 4.4, "1000 T nm": 82.0}, "HSE06": {"100 T nm": 4.5, "1000 T nm": 83.0}, "r²SCAN with spin–orbit coupling": {"100 T nm": 4.0, "1000 T nm": 84.0}}, "longitudinal_mean": {"r²SCAN": {"100 T nm": 2.5, "1000 T nm": 37.0}, "PBEsol": {"100 T nm": 2.7, "1000 T nm": 40.0}, "LAK": {"100 T nm": 2.4, "1000 T nm": 36.0}, "HSE06": {"100 T nm": 2.5, "1000 T nm": 38.0}, "r²SCAN with spin–orbit coupling": {"100 T nm": 1.4, "1000 T nm": 28.0}}, "in_r²SCAN_at_100_T_nm": {"field along x": {"current along x": 2.4, "current along y": 4.9, "current along z": 4.8}, "field along y": {"current along x": 4.8, "current along y": 2.7, "current along z": 4.5}, "field along z": {"current along x": 3.8, "current along y": 4.1, "current along z": 2.3}}}, "Fermi_surface": {"r²SCAN": {"rho_lambda_1e-16_ohm_m2": {"along a": 33.6, "along b": 33.1, "along c": 25.6, "mean": 30.3}, "mean_speed_1e5_m_s": 4.73, "ballistic_conductance_1e15_S_m2": {"(001)": 0.271, "(100)": 0.226, "(010)": 0.221, "(110)": 0.238, "(101)": 0.25, "(011)": 0.253, "(111)": 0.248}}, "PBEsol": {"rho_lambda_1e-16_ohm_m2": {"along a": 31.5, "along b": 32.0, "along c": 24.6, "mean": 28.9}, "mean_speed_1e5_m_s": 4.42, "ballistic_conductance_1e15_S_m2": {"(001)": 0.283, "(100)": 0.239, "(010)": 0.23, "(110)": 0.249, "(101)": 0.264, "(011)": 0.263, "(111)": 0.26}}, "LAK": {"rho_lambda_1e-16_ohm_m2": {"along a": 34.9, "along b": 33.7, "along c": 25.1, "mean": 30.5}, "mean_speed_1e5_m_s": 4.71, "ballistic_conductance_1e15_S_m2": {"(001)": 0.275, "(100)": 0.221, "(010)": 0.218, "(110)": 0.233, "(101)": 0.249, "(011)": 0.253, "(111)": 0.246}}, "HSE06": {"rho_lambda_1e-16_ohm_m2": {"along a": 32.8, "along b": 32.7, "along c": 25.8, "mean": 30.1}, "mean_speed_1e5_m_s": 5.29, "ballistic_conductance_1e15_S_m2": {"(001)": 0.271, "(100)": 0.23, "(010)": 0.223, "(110)": 0.241, "(101)": 0.252, "(011)": 0.254, "(111)": 0.25}}, "r²SCAN with spin–orbit coupling": {"rho_lambda_1e-16_ohm_m2": {"along a": 43.4, "along b": 36.5, "along c": 48.3, "mean": 42.2}, "mean_speed_1e5_m_s": 3.29, "ballistic_conductance_1e15_S_m2": {"(001)": 0.161, "(100)": 0.17, "(010)": 0.191, "(110)": 0.188, "(101)": 0.17, "(011)": 0.183, "(111)": 0.181}}}, "at_0_K": {"Hall_coefficient_1e-10_m3_C": {"r²SCAN": {"equal_mean_free_paths": {"field along a": -2.12, "field along b": -7.19, "field along c": 2.95, "mean": -2.12}, "equal_relaxation_times": {"field along a": -3.15, "field along b": -3.25, "field along c": 0.364, "mean": -2.01}}, "r²SCAN with spin–orbit coupling": {"equal_mean_free_paths": {"field along a": 13.9, "field along b": 3.08, "field along c": -0.065, "mean": 5.63}, "equal_relaxation_times": {"field along a": 7.49, "field along b": 0.78, "field along c": -1.84, "mean": 2.14}}}, "largest_change_of_a_component_with_finer_meshes_and_sheets_in_r²SCAN": {"equal_mean_free_paths": {"1e-10_m3_C": 0.051, "percent_of_the_largest_component": 0.7}, "equal_relaxation_times": {"1e-10_m3_C": 0.018, "percent_of_the_largest_component": 0.6}}}, "copper_calculated_likewise": {"Hall_coefficient_at_295_K_1e-10_m3_C": {"with_the_phonons'_scattering": {"r²SCAN": -0.399, "PBEsol": -0.389, "RPBE": -0.477}, "equal_mean_free_paths": {"r²SCAN": -0.357, "PBEsol": -0.358, "LAK": -0.35, "HSE06": -0.375}, "equal_relaxation_times": {"r²SCAN": -0.452, "PBEsol": -0.453, "LAK": -0.444, "HSE06": -0.472}}, "transverse_magnetoresistance_at_100_T_nm_percent": {"r²SCAN": 0.027, "PBEsol": 0.027, "LAK": 0.027, "HSE06": 0.028}}, "structure_in_r²SCAN": {"conventional_cell": {"lengths_A": [10.6727, 8.6827, 11.168], "angles_deg": [90.0, 90.0, 90.0]}, "primitive_vectors_A": [[5.3364, -4.3413, 0.0], [5.3364, 4.3413, 0.0], [0.0, 0.0, 11.168]], "fractional_sites": [["Sr", 0.8877, 0.1123, 0.25], ["Sr", 0.1123, 0.8877, 0.75], ["Sr", 0.2926, 0.2926, 0.0], ["Sr", 0.7074, 0.7074, 0.5], ["Sr", 0.7074, 0.7074, 0.0], ["Sr", 0.2926, 0.2926, 0.5], ["Tl", 0.5012, 0.4988, 0.25], ["Tl", 0.4988, 0.5012, 0.75], ["Tl", 0.8067, 0.1933, 0.5447], ["Tl", 0.1933, 0.8067, 0.0447], ["Tl", 0.8067, 0.1933, 0.9553], ["Tl", 0.1933, 0.8067, 0.4553], ["Tl", 0.4281, 0.9772, 0.25], ["Tl", 0.5719, 0.0228, 0.75], ["Tl", 0.0228, 0.5719, 0.25], ["Tl", 0.9772, 0.4281, 0.75]]}, "notes_on_the_results": {"doubts": ["In HSE06 the program warned of a possible lower state, with a gap or unpaired spins, though true metals can get that warning too. None was searched for.", "For a field along at least one axis, the Hall coefficient's sign depends on the scattering."]}, "run_times": ["r²SCAN relaxation of the crystal, with a search for lower electronic states, in our DFT code (16 atoms): 380 s on 32 vCPUs (AMD EPYC 9755).", "r²SCAN Fermi sheets at 295 K, with their orbits in a magnetic field, in our DFT code, in which at least one calculation stopped for want of memory: 513 s on 16 vCPUs (Intel Xeon).", "r²SCAN Fermi sheets at 295 K, with their orbits in a magnetic field, in our DFT code (16 atoms): 86 s on 16 vCPUs (AMD EPYC).", "r²SCAN Fermi sheets at 0 K, with their orbits in a magnetic field, in our DFT code, 2 runs (16 atoms): 89 to 157 s each on 16 vCPUs (Intel Xeon).", "PBEsol Fermi sheets at 295 K, with their orbits in a magnetic field, in our DFT code, in which at least one calculation stopped for want of memory: 385 s on 16 vCPUs (Intel Xeon).", "PBEsol Fermi sheets at 295 K, with their orbits in a magnetic field, in our DFT code (16 atoms): 96 s on 16 vCPUs (Intel Xeon).", "LAK Fermi sheets at 295 K, with their orbits in a magnetic field, in our DFT code, in which at least one calculation stopped for want of memory: 135 s on 16 vCPUs (Intel Xeon).", "LAK Fermi sheets at 295 K, with their orbits in a magnetic field, in our DFT code (16 atoms): 175 s on 16 vCPUs (Intel Xeon).", "HSE06 Fermi sheets at 295 K, with their orbits in a magnetic field, in our DFT code, in which at least one calculation stopped for want of memory: 204 s on 16 vCPUs (AMD EPYC 9755).", "HSE06 Fermi sheets at 295 K, with their orbits in a magnetic field, in our DFT code (16 atoms): 276 s on 16 vCPUs (Intel Xeon).", "r²SCAN with spin–orbit coupling Fermi sheets at 295 K, with their orbits in a magnetic field, in our DFT code, in which at least one calculation stopped for want of memory: 840 s on 16 vCPUs (Intel Xeon).", "r²SCAN with spin–orbit coupling Fermi sheets at 295 K, with their orbits in a magnetic field, in our DFT code (16 atoms): 173 s on 16 vCPUs (AMD EPYC).", "r²SCAN with spin–orbit coupling Fermi sheets at 0 K, with their orbits in a magnetic field, in our DFT code (16 atoms): 580 s on 16 vCPUs (Intel Xeon).", "r²SCAN Fermi sheets at 295 K, for the sum over their triangles, in our DFT code (16 atoms): 432 s on 16 vCPUs (AMD EPYC).", "PBEsol Fermi sheets at 295 K, for the sum over their triangles, in our DFT code (16 atoms): 413 s on 16 vCPUs (AMD EPYC).", "LAK Fermi sheets at 295 K, for the sum over their triangles, in our DFT code (16 atoms): 502 s on 16 vCPUs (Intel Xeon).", "HSE06 Fermi sheets at 295 K, for the sum over their triangles, in our DFT code (16 atoms): 461 s on 16 vCPUs (AMD EPYC).", "r²SCAN with spin–orbit coupling Fermi sheets at 295 K, for the sum over their triangles, in our DFT code (16 atoms): 1,558 s on 16 vCPUs (AMD EPYC)."]}